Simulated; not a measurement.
{"formula": "LaYO3", "space_group": "Ibca", "property": "barrier to an ion's migration", "of": {"ion": "La", "charge": 3, "mechanism": "vacancy", "path": "the easiest"}, "method": {"name": "HSE06 in a supercell, on paths from nudged elastic bands in the learned potential PET-MAD", "program": "The DFT code, with UPET 0.3.1 and ASE 3.30 for the paths", "known_error": "In our tests on 21 barriers of charged defects in insulators, nearly all of them vacancies, HSE06 missed the measured one by 0.16 eV on average and was too low in 17, where r²SCAN missed by 0.13 eV; none of those had a charge of over 2, for which supercells err more."}, "notes": ["The barrier is the least energy, above the lowest form of one isolated vacancy, at which the hops that were found join into an endless path. The energy to make the vacancy, its binding to other defects, and zero-point motion are left out.", "The supercell has 80 atoms and repeats every 11.0 Å, with the crystal's lattice held. The vacancy is made by removing La³⁺, against a uniform background charge, so no polaron goes with it. A real vacancy may take a lower charge than that. The lattice is r²SCAN's, and HSE06's own could give another barrier. The potential has no notion of charge, so its own energies may be those of another charge.", "The potential's own figures and the size corrections come from structures that the learned potential PET-MAD relaxed and DFT didn't. The potential was trained on r²SCAN, and has no notion of charge.", "Each energy has its own size correction, for the strain between the defect and its periodic copies, which the potential finds in a cell of 320 atoms. By a sum over point charges, the charge's interaction with its copies makes the barrier too high by about 1.3 eV divided by the static permittivity, which wasn't calculated.", "HSE06 samples the supercell's whole zone with one special k-point.", "An element's sites are numbered in the order in which the structure lists them.", "The search follows a limited number of forms and hops, and can miss a lower path.", "Fixed settings of the search for hops, unless a run says otherwise: BFGS relaxes the defect's forms to 0.015 eV/Å or for 150 steps, whichever comes first. Each hop is first relaxed halfway along, in up to 5 of the roomiest ways past the atoms in between. Only hops that may bear on a barrier, and a few more, get a band, by one of those ways. Another way gets one only if its middle lies below that band's top, so a lower way can be missed. A band starts with 5 to 9 images between its ends, and has springs of 1 eV/Å² and the improved tangent. FIRE moves it to 0.3 eV/Å or for 25 steps, and then, with its top image climbing and looser limits for the others, to 0.04 eV/Å or for 80 steps. A band that passes a resting place is split there. A top image that hasn't settled is then moved on its own, by BFGS. A hop is given up if its ends relax to other places, if over 0.12 eV/Å is left on its top image, or if an atom jumps over 2.2 Å between images. In a larger cell BFGS relaxes each form and saddle to 0.01 eV/Å or for 110 steps, with a saddle kept from moving along its band. Any band still running 120 minutes into the search is stopped, and so is any relaxation at 180 minutes.", "Fixed settings of DFT's correction of a hop: it takes up to 10 quasi-Newton steps, which start from the potential's force constants and move no atom over 0.2 Å. They end once the next is predicted to change the energy by under 0.02 eV, or 0.06 after the last that is allowed, and that change is added. A saddle whose first forces reach 0.15 eV/Å (rms) is also tested by a step off it, if any step is left. HSE06 takes its own such steps after the semilocal functional's, from that one's geometry and force constants wherever it has settled the cell.", "The remaining notes are on the crystal's structure and ground state.", "The gap in r²SCAN is typically 20 to 30% too narrow, by our tests."], "caution": "Some of these results are doubtful; see the notes after them.", "structure": {"cell": {"a": 10.971, "b": 10.992, "c": 11.023}, "sites": [["La", "8a", 0, 0, 0], ["La", "8d", 0.25, 0.2236, 0], ["Y", "8c", 0.2182, 0, 0.25], ["Y", "8e", 0, 0.25, 0.2779], ["O", "16f", 0.098, 0.142, 0.1342], ["O", "16f", 0.1308, 0.1037, 0.8497], ["O", "16f", 0.1404, 0.1262, 0.3907]], "relaxed_in": "r²SCAN", "starting_structure": "an ordered model of a disordered alloy, made by putting other elements into a structure from the Materials Project or the Crystallography Open Database and relaxing it with the learned potential PET-OMat"}, "values": {"barrier_by_its_own_sites_alone_eV": 1.67, "path_crosses_the_crystal": "along a", "hops_calculated_in_DFT": [{"between": "La1 and La2", "length_Å": 4.09, "direction": "along ⟨110⟩", "saddle_above_the_lowest_form_eV": 1.67}], "neighbours_of_the_moving_ion": {"at_the_limiting_saddle": "3 O at 2.13 to 2.33 Å", "nearest_other_atom_there": "O at 2.74 Å", "nearest_O_there_had_they_not_moved": "1.94 to 2.40 Å", "nearest_O_when_it_is_on_its_lattice_site": "6 at 2.37 to 2.49 Å"}, "size_correction_in_the_barrier_eV": -0.09, "by_the_learned_potential_alone": {"barrier_by_its_own_sites_alone_eV": 1.48, "energies_along_the_limiting_hop_without_size_correction_eV": [0.01, 0.47, 1.3, 1.56, 1.43, 1.52, 1.23, 0.48, 0.17], "limiting_hop_bows_by_Å": 0.7}}, "ground_state": {"method": "r²SCAN", "program": "dft", "energy_above_hull_meV_per_atom": 32, "magnetic_order": "none"}, "notes_on_the_results": {"notes": ["Only hops between La's own sites were tried, and the limiting one is 4.09 Å long, while Y has like sites 3.65 Å from them. A path by way of those is probably lower, so this needn't be La's real barrier. In three zinc-blende alloys, an ion's barrier by such long hops was 1.7 to 2.3 times that by short ones, at a composition where it had most of the sites.", "As the potential relaxes it, without DFT, the vacancy is lowest at La1. It is 0.18 eV higher at La2.", "In the potential, and before any correction for the cell's size, the limiting hop has a resting place on the way, 0.14 eV below the saddle.", "For comparison, r²SCAN by the DFT code puts the limiting saddle 1.62 eV above the same form of the vacancy, with the same correction for the cell's size, where HSE06 has 1.67.", "On the vacancy and the saddle as r²SCAN had relaxed them, HSE06 found forces of 0.07 and 0.07 eV/Å (rms), for which the change from relaxing, under 0.02 eV, was only estimated.", "Of 8 candidate hops, the potential has a finished band for 4. With no correction for the cell's size, it has the limiting hop's top at 1.56 eV. The lowest hops that this calculation left to the potential are one from La1 to La2, of 3.68 Å in the ab plane, with its top at 2.25 eV; one from La2 to La2, of 5.54 Å in the bc plane, at 4.34 eV; one from La1 to La1, of 5.51 Å along c, at 4.36 eV.", "HSE06's barrier was sought only for the easiest path. In the semilocal functional, the easiest path takes 1.62 eV, and joining hops into one network in all three directions takes 3.96 eV, by a calculation that rests partly on structures which only the potential relaxed. The 3.96 eV is by La's own sites alone, and a path by way of Y's is probably lower.", "In the supercell the potential has 1.56 eV for the saddle that limits its own easiest path, and on the same structures, with no atom moved, a second potential, PET-OMat, has 1.56 eV.", "The remaining notes are on the crystal's structure and ground state.", "Another structure of this formula, one from the Materials Project in space group Pnma, lies 16 meV per atom below the crystal."]}, "run_times": {"this_property": ["HSE06 single point, 3 runs: from 20 s (40 atoms, 4 k-points) to 70 s (79 atoms, 1 k-point, charged cell) on 16 vCPUs (AMD EPYC), summing to 2.4 min.", "r²SCAN single point, 6 runs: from 12 s (40 atoms, 4 k-points) to 38 s (79 atoms, 1 k-point, charged cell) on 4 vCPUs (AMD EPYC), summing to 3.2 min.", "The learned potential PET-MAD, relaxations and nudged elastic bands for a vacancy's hops, then single points of the smaller cell in PET-OMat (79 atoms, at least 4 paths, minima and saddles relaxed again with 319 atoms): 4.4 min on 16 vCPUs (AMD EPYC).", "The learned potential PET-MAD, finite-difference Hessian to precondition DFT's steps, 2 runs (79 atoms): 96 to 98 s each on 4 vCPUs (AMD EPYC).", "Together these used 2.2 vCPU-hours."]}}